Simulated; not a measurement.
{"formula": "GeSi15", "space_group": "P-1", "property": "band gap under pressure", "method": {"name": "r²SCAN, from cells of slightly less and more volume with the shape and atoms relaxed, at 0 K", "program": "dft", "known_error": "In our tests of r²SCAN on nine mostly stiff crystals without moments, the gap's dE/d ln V was on average 1.0 eV from the measured one and its dE/dP 7 meV per GPa, though a soft crystal's error per GPa can be many times that."}, "structure": {"cell": {"a": 8.628, "b": 9.451, "c": 9.451, "alpha": 70.53, "beta": 68.59, "gamma": 68.58}, "sites": [["Ge", "2i", 0.1288, 0.4033, 0.0324], ["Si", "2i", 0.1255, 0.1518, 0.0313], ["Si", "2i", 0.1255, 0.4058, 0.2857], ["Si", "2i", 0.1242, 0.657, 0.2814], ["Si", "2i", 0.1247, 0.9062, 0.5314], ["Si", "2i", 0.1262, 0.1561, 0.7804], ["Si", "2i", 0.1254, 0.6566, 0.5306], ["Si", "2i", 0.1254, 0.9069, 0.7806], ["Si", "2i", 0.3741, 0.7181, 0.094], ["Si", "2i", 0.3739, 0.9688, 0.3436], ["Si", "2i", 0.3753, 0.4688, 0.5934], ["Si", "2i", 0.3755, 0.7197, 0.8431], ["Si", "2i", 0.3754, 0.2176, 0.3454], ["Si", "2i", 0.3764, 0.2183, 0.5944], ["Si", "2i", 0.3756, 0.9673, 0.0938], ["Si", "2i", 0.3791, 0.47, 0.841]], "relaxed_in": "r²SCAN", "starting_structure": "a calculated one from the Open Quantum Materials Database"}, "values": {"gap_slope_with_pressure_meV_per_GPa": -17.5, "gap_slope_with_log_volume_eV": 1.67, "least_direct_gap_slope_with_log_volume_eV": null, "hydrostatic_bulk_modulus_GPa": 95.5}, "ground_state": {"method": "r²SCAN", "program": "dft", "energy_above_hull_meV_per_atom": 2, "band_gap_eV": 0.76, "magnetic_order": "none"}, "notes_on_the_results": {"notes": ["With 2% less and more volume (steps of 0.02 in ln V), and the shape and atoms relaxed, the pressure changes by +1.99 and −1.83 GPa, which is a bulk modulus of 95.5 GPa. Each 1% of volume changes a by 0.33%, b by 0.33% and c by 0.33%, and the angles too.", "The r²SCAN gap changes by −34 meV when squeezed and by +33 meV when stretched, so dE/d ln V is 1.67 eV and dE/dP is −17.5 meV per GPa.", "The least direct gap is given no slope, since the cell folds the bands of a smaller one.", "The remaining notes are on the crystal's structure and ground state.", "At its size, the gap in r²SCAN is typically 20 to 40% too narrow, by our tests, and can be under half the real one."]}, "run_times": {"this_property": ["r²SCAN relaxation in a fixed cell, 9 runs (32 atoms, 80 k-points): from 25 s (1 step) to 55 s (4 steps) on 16 vCPUs (AMD EPYC), summing to 6.5 min.", "r²SCAN single point with band energies, 3 runs (32 atoms, 36 k-points, bands at 67 k-points): 24 to 25 s each on 16 vCPUs (AMD EPYC), summing to 74 s.", "Together these used 2.1 vCPU-hours."]}}